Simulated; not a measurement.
{"formula": "ZnBrCl", "space_group": "Pmm2", "property": "one free layer's structure and bands, and the energy to peel it off the crystal", "method": {"name": "r²SCAN+rVV10, with HSE06 for the gap that is marked so", "program": "dft", "known_error": "In our tests its exfoliation energies lay within the wide scatter of measurements for three crystals and 35% under the one measurement for a fourth, the gaps of 11 monolayers were on average a fifth narrower than tunnelling spectra give on a substrate (which itself narrows them), and the ionisation energies of three dichalcogenides were within 0.15 eV of the usual values on a substrate, so that with the narrow gaps their affinities came out 0.4 to 0.6 eV too large, while wide-gap BN's ionisation energy was 1.5 eV too small. Those tests were all without HSE06."}, "notes": ["X lies along the layer's a, and Y along its b.", "The layer is polar, so its ionisation energies and affinities are for its lower face and then its upper one, by the heights in its structure.", "The layer's values leave out spin–orbit coupling.", "The shortest contact between the crystal's layers is Br–Cl.", "The layer was relaxed with about 14 Å of vacuum between its images, keeping its symmetry, and wasn't tested for distortions or unstable vibrations. Its cell is converged to about 0.3% by its stress, with any steps made between relaxations in fixed cells.", "The space group and the ground state are the bulk crystal's, as are the sizes of the errors in the later notes, though their warnings about the method hold for the layer too.", "The remaining notes are on the crystal's structure and ground state.", "The gap of a halide in r²SCAN+rVV10 is typically 25 to 35% too narrow, by our tests."], "caution": "Some of these results are doubtful; see the notes after them.", "values": {"exfoliation_energy_meV_per_Å2": 12.3, "exfoliation_energy_meV_per_atom": 57, "layer_band_gap_eV": 4.04, "layer_gap_is_direct": false, "layer_least_direct_gap_eV": 4.21, "layer_valence_top_at": "Y", "layer_conduction_bottom_at": "Γ", "layer_band_gap_hse06_eV": 4.79, "layer_ionisation_energy_eV": [7.23, 7.04], "layer_electron_affinity_eV": [3.2, 3.01], "layer_step_in_vacuum_level_eV": 0.19, "layer_magnetic_order": "none", "layer_thickness_between_outermost_nuclei_Å": 2.84, "layer_strain_when_freed_percent": {"least": -0.4, "greatest": -0.2}, "layer_spacing_in_the_crystal_Å": 5.55, "shortest_contact_between_layers_Å": 3.8}, "structure": {"free_layer": {"layer_group_in_its_standard_setting": "pmm2", "cell": {"a": 3.687, "b": 3.788, "gamma": 90.0}, "columns": ["element", "x", "y", "height_Å"], "atoms": [["Zn", 0.0, 0.0, -0.072], ["Br", 0.0, 0.5, 1.419], ["Cl", 0.5, 0.0, -1.419]], "relaxed_in": "r²SCAN+rVV10"}, "bulk_crystal": {"cell": {"a": 3.696, "b": 3.802, "c": 5.547}, "sites": [["Zn", "1a", 0, 0, 0], ["Br", "1b", 0, 0.5, 0.2662], ["Cl", "1c", 0.5, 0, 0.7575]], "relaxed_in": "r²SCAN+rVV10", "starting_structure": "a calculated one from the Alexandria database"}}, "ground_state": {"method": "r²SCAN+rVV10", "program": "dft", "energy_above_hull_meV_per_atom": 8, "magnetic_order": "none"}, "notes_on_the_results": {"notes": ["Where the edges lie is less sure than the gap, since other valleys may come close.", "In HSE06, by the DFT code, at the same positions and without spin–orbit coupling or a dipole correction, the layer's gap is 4.79 eV, indirect by 0.19 eV. The crystal's gap in HSE06 is 4.33 eV.", "The remaining notes are on the crystal's structure and ground state.", "The crystal's relaxation began in space group Pm with 3 atoms in the primitive cell, and ended within 0.03 Å of the higher symmetry of space group Pmm2.", "Another structure of this formula, one from Alexandria in space group Cmc2_1, lies 6 meV per atom below the crystal."]}, "run_times": {"this_property": ["r²SCAN+rVV10 single point, 5 runs (3 atoms): from 6 s to 12 s (both of those: 180 k-points) on 4 vCPUs (Intel Xeon), summing to 41 s.", "r²SCAN+rVV10 relaxation in a fixed cell, 4 runs (3 atoms, 36 k-points, cell with vacuum, 4 steps): 9 to 17 s each on 4 vCPUs (Intel Xeon), summing to 46 s.", "r²SCAN+rVV10 single point with band energies, 3 runs (3 atoms, 36 k-points, cell with vacuum): from 7 s (bands at 6 k-points) to 10 s (bands at 28 k-points) on 4 vCPUs (Intel Xeon), summing to 27 s.", "HSE06 single point with band energies, 2 runs (3 atoms): 4 s (75 k-points, bands at 1 k-point) and 7 s (30 k-points, bands at 2 k-points) on 16 vCPUs.", "Together these used 11 vCPU-minutes."]}}